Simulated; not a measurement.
{"formula": "YCuW2O8", "space_group": "P-1", "property": "effective masses", "method": {"name": "r²SCAN without spin–orbit coupling or phonons, as the bare bands' conductivity masses, averaged over each edge's carriers at 300 K", "program": "The DFT code and BoltzTraP2 26.3.1"}, "notes": ["A carrier's mass is the harmonic mean over directions.", "The distance to the next band is the least at one k-point, among the states within 0.1 eV of the edge.", "Spin–orbit coupling on its heavy atoms can change the masses markedly.", "Coordinates of k are in the reciprocal axes of the conventional cell.", "The remaining notes are on the crystal's structure and ground state.", "A real form can lie above another if it is made at high pressure or temperature. DFT can also misrank two forms, as r²SCAN puts rutile above anatase, and hcp Co above bcc.", "r²SCAN binds monovalent Cu in oxides too weakly against divalent Cu and the metal, by about 0.1 eV for each Cu atom in our test against measurement. So it makes Cu₂O unstable against CuO and Cu, though the real one is stable.", "r²SCAN puts Cu's and Ag's filled d levels too high, so such a compound's gap is typically 0.8 to 1.5 eV too narrow, and can close."], "caution": "Some of these results are doubtful; see the notes after them.", "values": {"electron_mass_mₑ": 1.8, "electron_masses_by_direction_mₑ": {"at 37° from the normal to the ac plane": 1.1, "at 20° from c": 1.5, "at 7° from the normal to the bc plane": 6.3}, "electron_density_of_states_mass_mₑ": 3.1, "effective_density_of_conduction_states_at_300_K_per_cm3": 1.4e+20, "conduction_bottom_at": "near k = (0.14, −0.5, 0.52)", "distance_to_the_next_conduction_band_eV": 0.5, "hole_mass_mₑ": 3.8, "hole_masses_by_direction_mₑ": {"at 14° from b": 2.4, "at 6° from the normal to the bc plane": 3.8, "at 7° from c": 9.5}, "hole_density_of_states_mass_mₑ": 3.6, "effective_density_of_valence_states_at_300_K_per_cm3": 1.7e+20, "valence_top_at": "zone-boundary point k = (0.5, −0.5, 0)", "distance_to_the_next_valence_band_eV": 0.58}, "structure": {"cell": {"a": 4.999, "b": 6.013, "c": 6.038, "alpha": 109.63, "beta": 91.91, "gamma": 113.15}, "sites": [["Y", "1a", 0, 0, 0], ["Cu", "1f", 0.5, 0, 0.5], ["W", "2i", 0.2438, 0.4798, 0.6713], ["O", "2i", 0.0068, 0.2549, 0.7867], ["O", "2i", 0.0324, 0.6935, 0.6685], ["O", "2i", 0.4569, 0.2957, 0.5241], ["O", "2i", 0.4906, 0.2663, 0.0717]], "relaxed_in": "r²SCAN", "starting_structure": "a calculated one from the Materials Project"}, "ground_state": {"method": "r²SCAN", "program": "dft", "energy_above_hull_meV_per_atom": 21, "magnetic_order": "none"}, "notes_on_the_results": {"notes": ["The gap of these bands, 1.33 eV, is well under HSE06's with spin–orbit coupling, 2.35, so their edges may be other states than the real ones, or have other shapes.", "The remaining notes are on the crystal's structure and ground state.", "Another structure of this formula, a measured one (COD 2002699) in space group P2/c, lies 6 meV per atom below the crystal."], "on_the_method": {"known_error": "We have no test on bands as narrow as its holes', whose masses depend strongly on the functional, and whose real carriers often hop as small polarons."}}, "run_times": {"this_property": ["r²SCAN single point with band energies, 5 runs (12 atoms, 64 k-points): from 16 s (bands at 281 k-points) to 19 s (bands at 320 k-points) on 16 vCPUs, summing to 91 s.", "r²SCAN single point with band energies (12 atoms, 64 k-points, bands at 1 k-point): 10 s on 4 vCPUs (AMD EPYC).", "BoltzTraP2, band interpolation and Boltzmann transport (12 atoms, 3 bands, 697 irreducible k-points): 14 s on 4 vCPUs (AMD EPYC).", "Together these used 26 vCPU-minutes."]}}